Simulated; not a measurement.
{"formula": "Al4TiO8", "space_group": "C2/m", "property": "doping limits", "method": {"name": "r²SCAN supercells of the charged native defects, at one k-point, corrected for their size, and set against HSE06's band edges", "program": "VASP 6.6.1, with our DFT code for the band edges and the permittivity, and pydefect 0.10.1 for the correction", "known_error": "Where two crystals' limits differed by 0.75 eV or more, the one with the lower value had reached the higher measured carrier density in 26 of 26 p-type pairs, mostly against three oxides, and 36 of 47 n-type ones, and in wide gaps the limits can be too hopeful by 0.7 eV or more."}, "notes": ["The limits are from vacancies of Al, Ti and O; interstitial Al, Ti and O; the antisites O on Al, O on Ti, Al on O, Ti on O, Ti on Al and Al on Ti. Of the sites of O, only three were calculated. Net charges are in brackets, with any spin. With its electrons paired, each is taken at its usual charges, or, if it has none, at growing charges of both signs, up to one that is too great for it, and beyond 4 only as far as its ions' full charges lead. Unpaired electrons are tried where one of those states has a level for them. A listed state needn't be the defect's stable one anywhere in the gap, and at a high charge may include carriers that the host traps beside it. The supercell has 104 atoms, and its images lie 11.0 Å apart. There, at one mean-value k-point, away from Γ, VASP relaxed 109 defect structures with PBEsol, and then, with r²SCAN, each defect's best at each charge that it held. A relaxation stops, often at its first step in the second functional, once it is predicted to gain under 4 meV more in the first or 8 meV in the second, and that gain is counted. One that runs out of steps may have up to 50 meV left. The size correction (after Kumagai and Oba) uses a static permittivity of 8 to 43 by axis.", "A limit is the Fermi level at which the first of these native defects costs nothing, and says nothing of whether a dopant dissolves or is shallow.", "The remaining notes are on the crystal's structure and ground state.", "The gap in r²SCAN is typically 20 to 30% too narrow, by our tests."], "caution": "Some of these results are doubtful; see the notes after them.", "values": {"host_band_gap_eV": 4.17, "p_type_limit_above_valence_band_eV": 2.03, "n_type_limit_below_conduction_band_eV": 0.05, "growth_for_these_limits": "the best for each doping", "are_only_lower_bounds": true}, "structure": {"cell": {"a": 11.724, "b": 2.935, "c": 9.248, "beta": 123.82}, "sites": [["Al", "4i", 0.238, 0, 0.6323], ["Al", "4i", 0.4631, 0, 0.2892], ["Ti", "2a", 0, 0, 0], ["O", "4i", 0.1047, 0, 0.6846], ["O", "4i", 0.1702, 0, 0.2259], ["O", "4i", 0.3564, 0, 0.5435], ["O", "4i", 0.439, 0, 0.0834]], "relaxed_in": "r²SCAN", "starting_structure": "a calculated one, made by putting other elements into a structure from the Materials Project or the Crystallography Open Database and relaxing it with the learned potential PET-OMat"}, "ground_state": {"method": "r²SCAN", "program": "our DFT code", "energy_above_hull_meV_per_atom": 21, "magnetic_order": "none"}, "notes_on_the_results": {"notes": ["Aligned by the mean electrostatic potential, HSE06's valence-band top lies 0.84 eV below r²SCAN's, and its conduction-band bottom 0.45 eV above r²SCAN's, whose gap is 2.88 eV with the supercell's settings. HSE06 can make a gap this wide too narrow, and both limits too hopeful. In our tests the limits were up to 0.7 eV too hopeful in main-group oxides and nitrides, and the gaps fell shortest in salts, while those of titanates and a tantalate were about right. The chemical potentials are bounded by the crystal's competing phases, calculated in our DFT code with r²SCAN at 0 K, and by O₂ at 1000 K and 1 bar, with free energies from CODATA and the NIST-JANAF tables. Any lower form of its own formula is ignored. These energies put the crystal 21 meV per atom above its competing phases of other formulas, which is within the functional's error, so it is taken as level with them, which narrows the chemical potentials' range or fixes them.", "p-type limit: 2.03 eV, counted from the valence-band top into the gap. With the Fermi level there, Ti on Al (+) costs nothing. This is with chemical potentials, counted from the elements at 0 K, of −6.62 eV for Al, −7.78 eV for Ti and −1.10 eV for O, in equilibrium with O₂ gas at 1000 K and 1 bar, solid Al₂O₃ from the Materials Project and solid TiO₂ from the Materials Project.", "In that growth, with the Fermi level at the valence-band top, the formation energies, in the order in which the donors would pin it, are −2.03 eV for Ti on Al (+), −4.16 eV for interstitial Al (3+), −7.72 eV for Ti on O (6+), −5.08 eV for interstitial Ti (4+), −2.51 eV for the O vacancy (2+), −5.72 eV for Al on O (5+), −2.93 eV for interstitial Ti (3+, spin 1/2), −3.21 eV for Ti on O (5+, spin 1/2), −1.80 eV for Al on O (4+, spin 1/2), −0.48 eV for Ti on O (4+), 1.21 eV for Al on O (3+), 2.94 eV for Ti on O (3+, spin 1/2), 6.39 eV for Ti on O (2+) and 6.06 eV for O on Al (+). Ti on Al (+) has 6 O at 1.82 to 2.14 Å, where Al had 6 O at 1.86 to 2.00 Å.", "n-type limit: 0.05 eV, counted from the conduction-band bottom into the gap. With the Fermi level there, Al on Ti (−) costs nothing. By HSE06's edges that is too near the edge to tell whether n-type doping is hindered. This is with chemical potentials, counted from the elements at 0 K, of −2.27 eV for Al, −1.98 eV for Ti and −4.00 eV for O, in equilibrium with solid Al₂O₃ from the Materials Project, solid TiO₂ from the Materials Project and solid Ti₅O₉.", "In that growth, with the Fermi level at the conduction-band bottom, the formation energies, in the order in which the acceptors would pin it, are −0.05 eV for Al on Ti (−), 1.69 eV for the Al vacancy (3−), 2.82 eV for interstitial O (2−), 6.11 eV for the Ti vacancy (4−), 11.18 eV for O on Ti (4−), 8.62 eV for O on Al (3−), 12.30 eV for O on Ti (3−, spin 1/2), 10.42 eV for O on Al (2−, spin 1/2), 13.40 eV for O on Ti (2−), 12.17 eV for O on Al (−) and 15.17 eV for O on Ti (−, spin 1/2). For the Ti vacancy (3−) there is only a rough estimate from PBEsol, by which it would pin the Fermi level later. Al on Ti (−) has 6 O at 1.89 to 1.95 Å, where Ti had 6 O at 1.93 to 1.97 Å.", "O on Al (3+), O on Al (2+), O on Ti (2+), O on Ti (+) and the Al vacancy (2−) are left out, since each doesn't hold that charge here, and takes electrons from the valence band or from distant atoms. Al on O (+), O on Al (5−), O on Al (4−), O on Ti (6−), O on Ti (5−), Al on O (−), Ti on O (2−) and Ti on O (−) are left out, since each doesn't hold that charge here, and gives electrons to the conduction band or to distant atoms. Whether a defect holds a charge was tested only in PBEsol or r²SCAN, so a state that is left out might be held with the Fermi level between r²SCAN's band edge and HSE06's. The n-type limit lies beyond r²SCAN's own band edge, so such a state could pin the Fermi level sooner. One of the runs for each of Ti on O (6+) and O on Ti (6−) gave no usable energy, so a cheaper form may have been missed.", "A self-trapped electron in the perfect crystal, which isn't counted here, costs nothing with the Fermi level 0.65 eV below the conduction-band bottom, so by this method it pins the Fermi level there first."]}, "run_times": {"this_property": ["Our DFT code, r²SCAN single point (13 atoms, 80 k-points): 6 s on 4 vCPUs (Intel Xeon 6975P-C).", "Our DFT code, HSE06 single point with band energies (13 atoms, 108 k-points, bands at 3 k-points): 63 s on 16 vCPUs (AMD EPYC).", "Our DFT code, r²SCAN single point with band energies (13 atoms, 144 k-points, bands at 4 k-points): 9 s on 4 vCPUs (AMD EPYC).", "Our DFT code, r²SCAN DFPT Γ-point phonons, permittivity and Born charges with their ground state (13 atoms, 108 k-points, further k-points of its own for the field's response): 40 s on 4 vCPUs (Intel Xeon 6975P-C).", "pydefect, finite-size charge corrections, 132 runs: 2 to 6 s each on 4 vCPUs, summing to 8.8 min.", "Its runs, timed or not, include those on the perfect crystal, and any on an element, but not those behind its hull of competing phases."]}}